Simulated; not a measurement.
{"formula": "Sr3Ru2O7", "space_group": "I4/mmm", "property": "phonon spectrum", "method": {"name": "harmonic phonons by finite displacements in r²SCAN", "program": "Our DFT code for the forces and phonopy 4.13 for the interpolation, with our own scripts for the force constants and sums", "known_error": "In our tests of r²SCAN, 11 of 136 crystals with a measured structure had an imaginary mode, and in 7 crystals whose lowest mode was at 20i to 73i cm⁻¹, VASP's lay within 9 cm⁻¹ of it."}, "notes": ["Those differ slightly, which adds to the error of any difference between the runs, and can by itself fail a check.", "The force constants are from frozen waves at 10 distinct wavevectors, on a superlattice that is at least 11 Å across.", "The electrons are smeared by 0.15 eV, which weakens any anomaly that comes from the Fermi surface.", "The zone's boundary is listed only where a wave doubles the cell.", "The k-points can move a metal's low modes far: in our tests a denser mesh raised one by half in one metal, and made a large imaginary one real in another.", "The spectrum is that of this magnetic state, and weak moments that the real metal lacks could hide an instability.", "The dispersion's lines are in the reciprocal axes of the conventional cell, and run from Γ up to the wave that doubles the primitive cell.", "A negative frequency is an imaginary one.", "Wavevectors q are in the reciprocal axes of the conventional cell.", "The remaining notes are on the crystal's structure and ground state.", "A real form can lie above another if it is made at high pressure or temperature. DFT can also misrank two forms, as r²SCAN puts rutile above anatase, and hcp Co above bcc.", "Without a U, r²SCAN can turn an insulating oxide or halide with moments into a metal.", "r²SCAN can give a metal moments that are too large, or that the real one lacks, and can choose the wrong order."], "caution": "Some of these results are doubtful; see the notes after them.", "structure": {"cell": {"a": 3.942, "c": 20.278}, "sites": [["Sr", "2a", 0, 0, 0], ["Sr", "4e", 0, 0, 0.1837], ["Ru", "4e", 0, 0, 0.4024], ["O", "2b", 0, 0, 0.5], ["O", "4e", 0, 0, 0.3043], ["O", "8g", 0, 0.5, 0.0963]], "relaxed_in": "r²SCAN", "starting_structure": "a calculated one from the Materials Project"}, "values": {"has_imaginary_modes": true, "most_imaginary_frequency_cm-1": -121, "most_imaginary_at": "q = (1/2, 1/2, 1/2)", "highest_frequency_cm-1": 704, "optical_frequencies_at_gamma_cm-1": [87, 87, 91, 91, 131, 131, 137, 137, 142, 174, 179, 206, 221, 221, 234, 239, 239, 243, 243, 254, 276, 276, 297, 304, 304, 368, 475, 585, 585, 586, 592, 592, 616], "frequencies_at_zone_boundary_cm-1": {"q = (1/2, 1/2, 0)": [-121, -113, -95, -76, 101, 111, 112, 112, 115, 126, 145, 146, 155, 157, 186, 216, 230, 248, 277, 280, 285, 326, 330, 341, 346, 349, 365, 368, 369, 514, 533, 608, 635, 667, 676, 704], "q = (1/2, 0, 1/2)": [-68, 90, 97, 98, 105, 112, 119, 134, 137, 143, 143, 163, 166, 186, 223, 225, 234, 246, 246, 249, 270, 274, 275, 302, 313, 313, 360, 372, 404, 531, 550, 581, 588, 604, 672, 691], "q = (0, 0, 1)": [47, 47, 59, 59, 96, 98, 98, 114, 132, 132, 136, 136, 149, 183, 214, 230, 230, 234, 238, 238, 240, 240, 255, 269, 269, 303, 308, 308, 363, 524, 585, 585, 586, 592, 592, 609]}, "dispersion_cm-1": {"(ζ, 0, 0)": {"ζ = 0": [0, 0, 0, 87, 87, 91, 91, 131, 131, 137, 137, 142, 174, 179, 206, 221, 221, 234, 239, 239, 243, 243, 254, 276, 276, 297, 304, 304, 368, 475, 585, 585, 586, 592, 592, 616], "ζ = 1/2": [-68, 90, 97, 98, 106, 112, 117, 134, 138, 143, 149, 160, 163, 188, 222, 225, 234, 246, 247, 249, 270, 273, 274, 303, 311, 313, 363, 369, 405, 531, 550, 581, 588, 604, 672, 691], "ζ = 1": [47, 47, 59, 59, 96, 98, 98, 114, 132, 132, 136, 136, 149, 183, 214, 230, 230, 234, 238, 238, 240, 240, 255, 269, 269, 303, 308, 308, 363, 524, 585, 585, 586, 592, 592, 609]}, "(ζ, ζ, 0)": {"ζ = 0": [0, 0, 0, 87, 87, 91, 91, 131, 131, 137, 137, 142, 174, 179, 206, 221, 221, 234, 239, 239, 243, 243, 254, 276, 276, 297, 304, 304, 368, 475, 585, 585, 586, 592, 592, 616], "ζ = 1/4": [85, 88, 91, 106, 109, 110, 111, 112, 130, 144, 155, 160, 160, 163, 189, 199, 216, 217, 253, 262, 263, 296, 301, 305, 311, 341, 343, 358, 383, 498, 576, 597, 659, 665, 668, 680], "ζ = 1/2": [-121, -113, -95, -76, 101, 111, 112, 112, 115, 126, 145, 146, 155, 157, 186, 216, 230, 248, 277, 280, 285, 326, 330, 341, 346, 349, 365, 368, 369, 514, 533, 608, 635, 667, 676, 704]}, "(0, 0, ζ)": {"ζ = 0": [0, 0, 0, 87, 87, 91, 91, 131, 131, 137, 137, 142, 174, 179, 206, 221, 221, 234, 239, 239, 243, 243, 254, 276, 276, 297, 304, 304, 368, 475, 585, 585, 586, 592, 592, 616], "ζ = 1/2": [27, 27, 55, 75, 75, 96, 96, 132, 132, 137, 137, 138, 157, 184, 209, 224, 224, 234, 239, 239, 242, 242, 255, 272, 272, 301, 306, 306, 364, 501, 585, 585, 586, 592, 592, 613], "ζ = 1": [47, 47, 59, 59, 96, 98, 98, 114, 132, 132, 136, 136, 149, 183, 214, 230, 230, 234, 238, 238, 240, 240, 255, 269, 269, 303, 308, 308, 363, 524, 585, 585, 586, 592, 592, 609]}}, "density_of_states": {"bin_width_cm-1": 40, "percent_of_modes": [1, 2, 16, 13, 8, 7, 10, 9, 7, 4, 0, 0, 1, 3, 4, 5, 4, 3], "percent_imaginary": 2.1}, "mean_frequency_cm-1": null, "zero_point_energy_meV_per_atom": null, "vibrational_entropy_J_per_K_mol_atoms": null, "isochoric_heat_capacity_J_per_K_mol_atoms": null}, "ground_state": {"method": "r²SCAN", "program": "our DFT code", "energy_above_hull_meV_per_atom": 6, "magnetic_order": "ferromagnetic", "kind_of_order_is_decided_in_this_method": false}, "notes_on_the_results": {"notes": ["The imaginary modes weren't calculated again with more k-points, although too few can make one where the bands are steep.", "There are imaginary modes at 4 of the 10 wavevectors that were calculated. The lowest calculated mode is 121i cm⁻¹ at q = (1/2, 1/2, 1/2). It has 100% of its kinetic energy on O, and moves the atoms mostly perpendicular to c. O moves furthest. So in r²SCAN the crystal would distort at 0 K, but that functional can invent such a mode in a magnetic metal. In our test it gave a stable ferromagnet (hcp Co) a mode of about 250i cm⁻¹ in two codes, where PBEsol has a real one at 266 cm⁻¹.", "The sums over the modes don't count as values, since they need every mode to be real. With every imaginary mode, which is 2.1% of all, taken as a real one of the same size, the sums over the zone give a mean frequency of 283 cm⁻¹, a zero-point energy of 52.7 meV per atom, and at 298 K an entropy of 25.0 and a heat capacity of 20.8 J/(K·mol of atoms). The lowest gap in the spectrum runs from 405 to 475 cm⁻¹.", "It's calculated as a metal, without LO–TO splitting, so if the real crystal has a gap, the top of each band of modes may be too low.", "The forces are those of its calculated ferromagnetic order at 0 K.", "The remaining notes are on the crystal's structure and ground state.", "The crystal lies 6 meV per atom above another structure of this formula, one from the Materials Project in space group Ccce.", "The magnetic order is undecided, since the lowest states are too close to rank with confidence.", "The ground state leaves out spin–orbit coupling, which is strong on Ru, and can change or remove the moments, and with them the order and any gap."]}, "run_times": {"this_property": ["Our DFT code, r²SCAN single point, 38 runs (spin-polarised): from 27 s (12 atoms, 1,024 k-points) to 4.2 min (24 atoms, 512 k-points) on 16 vCPUs (AMD EPYC), summing to 1.7 h.", "Our DFT code, r²SCAN single point, 38 runs (48 atoms, 256 k-points, spin-polarised): 40 to 87 min each on 16 vCPUs (AMD EPYC), summing to 43 h.", "phonopy, phonon spectrum and thermal properties from given force constants (12 atoms): 3 s on 4 vCPUs (Intel Xeon).", "phonopy, phonon density of states from given force constants (12 atoms): 2 s on 4 vCPUs (Intel Xeon).", "phonopy, phonon dispersion from given force constants (12 atoms): 1 s on 4 vCPUs (Intel Xeon).", "Together these used 716 vCPU-hours."]}}